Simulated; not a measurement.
{"material": "amorphous In₅₀Sn₂₈Al₁₆Zn₆ oxide", "nominal_atomic_percent": {"Al": 6.13, "In": 19.16, "O": 61.69, "Sn": 10.73, "Zn": 2.3}, "how_its_cells_were_made": "The learned potential PET-MAD-S 1.6 cooled 6 melts of about 102 atoms (starting temperature 3400 to 3900 K) at 75 to 86 K/ps, with its pressure corrected to DFT's, to 45% of their starting temperature, and then to 300 K in a few ps. VASP, in r²SCAN+rVV10 without spin, then relaxed each glass's atoms and volume at 0 K. Springs kept the hot anions from pairing. So fast a quench leaves more disorder than a real glass has, and the composition may really crystallise or unmix.", "cell": "Number 5 of 6. One cell's values scatter about the glass's.", "atoms_in_the_cell": {"Al": 6, "In": 18, "O": 61, "Sn": 11, "Zn": 3}, "structure": {"method": "A learned potential's quench, last relaxed in r²SCAN+rVV10 by our DFT code.", "cubic_cell_side_angstrom": 10.773, "positions_angstrom": {"Al": [[2.23, 6.14, 2.43], [9.78, 8.86, 0.6], [7.18, 8.1, 10.5], [9.67, 4.22, 6.84], [1.33, 9.15, 6.2], [6.91, 1.61, 4.24]], "In": [[8.7, 4.36, 4.16], [10.33, 7.21, 8.32], [10.42, 5.44, 0.4], [2.6, 7.42, 9.15], [4.69, 2.8, 9.42], [2.26, 1.78, 3.81], [1.1, 8.52, 3.41], [6.83, 9.66, 2.7], [2.25, 5.36, 5.63], [9.91, 2.16, 9.8], [3.99, 8.69, 1.51], [6.81, 0.39, 10.38], [7.96, 6.67, 2.31], [1.58, 3.77, 8.26], [7.52, 7.11, 5.66], [4.57, 1.18, 1.69], [5.17, 4.89, 3.73], [9.83, 1.06, 2.64]], "O": [[0.67, 4.54, 6.56], [5.74, 3.09, 4.46], [2.87, 5.38, 7.9], [0.74, 3.6, 10.21], [1.54, 6.4, 4.01], [8.66, 3.99, 10.39], [5.86, 0.68, 3.19], [6.32, 7.28, 1.05], [3.78, 10.06, 7.29], [2.85, 3.26, 5.24], [6.26, 4.64, 1.71], [5.71, 1.16, 8.76], [9.48, 2.93, 5.49], [9.05, 4.8, 2.08], [5.11, 3.58, 7.41], [0.4, 1.05, 4.33], [9.92, 9.01, 9.59], [1.32, 7.99, 7.48], [8.41, 0.82, 9.04], [6.12, 2.21, 0.5], [8.88, 1.62, 0.85], [6.34, 1.21, 5.93], [8.04, 8.24, 3.8], [9.72, 5.27, 8.33], [1.3, 4.88, 1.68], [9.0, 0.09, 6.53], [4.99, 8.79, 3.38], [5.82, 4.95, 9.54], [2.97, 2.13, 8.06], [2.58, 9.63, 9.98], [3.15, 1.54, 0.04], [3.71, 0.76, 4.96], [8.87, 8.2, 7.05], [3.62, 4.21, 10.6], [5.47, 10.12, 0.86], [3.45, 2.84, 2.45], [3.95, 5.79, 2.34], [0.01, 9.01, 5.01], [10.59, 2.52, 7.82], [7.03, 5.79, 4.01], [0.96, 1.8, 1.78], [8.05, 9.33, 0.79], [0.01, 9.96, 1.6], [6.88, 9.24, 9.14], [8.18, 6.81, 9.88], [2.88, 10.51, 2.18], [9.81, 7.3, 1.41], [1.1, 0.01, 6.92], [4.32, 5.77, 5.49], [0.75, 0.73, 9.73], [4.45, 7.44, 8.18], [8.06, 3.53, 7.65], [2.58, 8.92, 4.98], [6.78, 6.1, 7.32], [8.29, 0.21, 3.8], [0.81, 6.64, 9.91], [6.05, 8.86, 6.02], [2.06, 7.8, 1.81], [9.1, 5.59, 5.71], [3.92, 7.23, 0.02], [8.01, 2.64, 3.19]], "Sn": [[4.42, 9.64, 5.16], [2.43, 0.25, 8.47], [10.49, 1.37, 6.19], [4.55, 2.34, 5.93], [7.69, 3.3, 1.27], [2.18, 3.25, 0.88], [1.64, 0.1, 0.64], [7.76, 5.12, 8.85], [4.85, 5.63, 7.47], [4.98, 5.63, 0.52], [8.68, 9.8, 8.21]], "Zn": [[8.96, 9.57, 4.98], [5.36, 9.08, 7.88], [7.14, 1.89, 7.56]]}}, "density": {"method": "The volume that VASP's r²SCAN+rVV10 gave after the learned potential's quench.", "known_error": "It was 4% from the measured density (root mean square) in 45 oxide glasses and dense films.", "g_per_cm3": 6.25}, "thermal_conductivity": {"method": "Calculated by the harmonic theory of Allen and Feldman, in r²SCAN+rVV10 without spin, by our plane-wave PAW DFT code. That relaxed the cell's atoms again at its volume, to 0.003 eV/Å, and found its force constants by perturbation theory, at 500 eV and Γ. They were interpolated to 4×4×4 wavevectors, with the long-ranged forces of the Born charges. A mode's diffusivity sums its couplings to the others by the heat flux, and we gave that sum's delta function a Gaussian's standard deviation of 1.1 meV, which is four spacings of the lower half of the modes. The modes have Bose–Einstein statistics, and the structure is frozen at every temperature. Anharmonicity, the long free paths of sound waves, any electrons' heat and a film's interfaces are left out.", "known_error": "It usually reads low, and it failed its check on films. For about 55 bulk oxide glasses at room temperature, it gave a median 0.8 of the measured value, and 0.65 to 1.1 for eight in ten. About a quarter of those were measured as diffusivities, which we multiplied by our own heat capacities. For 19 oxide and nitride films the median was 0.8 too, but that range was 0.5 to 1.6, and it predicted the changes between one laboratory's films no better than assuming none. In–Zn and In–Ga–Zn oxides read 0.45 to 0.75, and no oxide of Hf or Zr could be checked. Other temperatures are nearly unchecked, and the cold values can be much lower still, as Si₃N₄'s was at 100 K.", "cautions": ["Some of these results are doubtful; see the notes after them."], "at_300_k_w_per_m_k": 0.768, "along_x_y_and_z_at_300_k_w_per_m_k": [0.77, 0.764, 0.769], "by_temperature_w_per_m_k": {"100 K": 0.427, "150 K": 0.561, "200 K": 0.655, "250 K": 0.721, "300 K": 0.768, "400 K": 0.825, "500 K": 0.857, "600 K": 0.876}, "notes_on_the_results": {"cautions": ["In this cell, the Bragg reflections are near or over our limit for a glass, so there may be some crystalline order."]}}, "dielectric_response": {"method": "Perturbation theory in r²SCAN+rVV10 by our DFT code, on a shifted 2×2×2 mesh, with the ions' part from the harmonic modes at Γ. One soft mode can dominate that part in a cell.", "known_error": "These weren't themselves checked against measurements. In 356 oxide cells both constants were a median 2% above those of a method in VASP, whose static constant erred by about 25% against measured oxides. That one was 1.6 to 1.8 times too high for five of nine films with much La or Zr, and only 0.4 to 0.6 of the four highest measured constants, those of Nb₂O₅, SrTa₂O₆, LaLuO₃ and a bismuth borate.", "electronic_dielectric_constant": 4.12, "static_dielectric_constant": 15.6, "mean_born_charges_e": {"Al": 2.84, "In": 3.29, "O": -2.07, "Sn": 3.95, "Zn": 2.2}}, "run_times": ["r²SCAN+rVV10 relaxation, perturbation theory with a field and Allen–Feldman sums in our DFT code (99 atoms): 514 s on 16 vCPUs (AMD EPYC)."]}